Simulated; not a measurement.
{"formula": "Tl4CdF6", "space_group": "R-3c", "property": "orbital make-up of the electronic states", "method": {"name": "r²SCAN, with Löwdin's projections of the states", "program": "our DFT code", "known_error": "In our tests on 61 crystals, our DFT code and VASP agreed within 0.05 eV on a centre and 1 point on a share nine times in ten, but another choice of orbitals often changes a share by 10 to 60% of itself, and typically moves a centre by 0.1 eV, or by 0.3 for an early metal's d and 0.7 for a metal's p."}, "notes": ["Our DFT code projects the states on free atoms' orbitals, made orthogonal by Löwdin's method, and our own script averages over energy, so counts and shares are approximate.", "A shell's centre is the mean energy of the middle 80% of its filled states, over all its element's atoms, and its marks are the means around their 10% and 90% points. Its count includes its share of the bonds, so a formally empty shell has one too.", "What a shell has below the lowest energy that is counted, as in the 2s bands of N, O and F, is left out, so its count can be short.", "In our tests against measurement (in arXiv:1505.05245 and arXiv:2007.11150), r²SCAN put the d states of Zn and Cd 1.6 to 3.2 eV too high.", "Energies are from the valence-band top, and states are counted down to −12 eV, or −17 for Tl 6s and Cd 4d. A shell may have gaps between its marks, so its centre is a mean and needn't be a level. Weight in a distant band can pull a mark far out, and the centre too.", "The shares of the highest filled and the lowest empty state are means over any states that are degenerate with them. Those within 0.3 eV can differ, since a flatter band nearby can outweigh that state.", "The rest of the states lies in shells that aren't named, such as most elements' outer s, or in no orbital, as between the atoms. Most metals' empty p shells aren't projected on, so their neighbours' counts and shares take in part of that weight.", "These states are calculated without spin–orbit coupling, which would split Tl 6p.", "The remaining notes are on the crystal's structure and ground state.", "Without spin–orbit coupling, the gap in r²SCAN of a halide of Tl or Pb is typically about 10% too narrow.", "With spin–orbit coupling a gap in r²SCAN is usually too narrow, so it needn't be nearer the real one than the gap without."], "values": {"filled_shells": {"Tl 6s": {"electrons_per_atom": 1.8, "centre_eV": -2.52, "lower_mark_eV": -4.6, "upper_mark_eV": -0.4}, "Tl 6p": {"electrons_per_atom": 0.5, "centre_eV": -3.11, "lower_mark_eV": -4.8, "upper_mark_eV": -1.5}, "Cd 4d": {"electrons_per_atom": 9.9, "centre_eV": -6.16, "lower_mark_eV": -6.4, "upper_mark_eV": -3.7}, "F 2p": {"electrons_per_atom": 5.7, "centre_eV": -2.56, "lower_mark_eV": -4.4, "upper_mark_eV": -1.1}}, "shares_within_0.3_eV_of_the_valence_band_top_percent": {"F 2p": 50, "Tl 6s": 46, "Tl 6p": 2, "Cd 4d": 1, "the rest": 1}, "shares_within_0.3_eV_of_the_conduction_band_bottom_percent": {"Tl 6p": 79, "F 2p": 10, "Tl 6s": 3, "the rest": 8}, "shares_of_the_highest_filled_state_percent": {"Tl 6s": 54, "F 2p": 45, "the rest": 1}, "shares_of_the_lowest_empty_state_percent": {"Tl 6p": 80, "F 2p": 8, "Tl 6s": 5, "the rest": 7}}, "structure": {"cell": {"a": 10.587, "c": 13.289}, "sites": [["Tl", "6a", 0, 0, 0.25], ["Tl", "18e", 0.3579, 0, 0.25], ["Cd", "6b", 0, 0, 0], ["F", "36f", 0.0258, 0.1841, 0.4021]], "relaxed_in": "r²SCAN", "starting_structure": "a calculated one from the Alexandria database"}, "ground_state": {"method": "r²SCAN", "program": "our DFT code", "energy_above_hull_meV_per_atom": 42, "magnetic_order": "none"}, "run_times": {"this_property": ["Our DFT code, r²SCAN single point with density of states (22 atoms, 4×4×4 k-mesh, 8×8×8 k-mesh for the density of states): 47 s on 16 vCPUs (Intel Xeon)."]}}